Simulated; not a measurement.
{"property": "capture of carriers at a defect's level", "host": "wurtzite GaN", "formula": "GaN", "space_group": "P6_3mc", "defect": "Mn on a site of Ga next to P on a site of N", "symbol": "Mn_Ga–P_N", "level": "(0/-1)", "series": ["Capture at the levels of Mn_Ga–P_N in wurtzite GaN", "Capture at the (0/-1) level of Mn_Ga in wurtzite GaN, alone and with a neighbouring defect", "Capture at the (0/-1) level of P_N in wurtzite GaN, alone and with a neighbouring defect"], "method": "Every value is calculated by DFT, and not measured, in our plane-wave PAW DFT code. Each is under its method's name: the screened hybrid HSE06; DD-r²SCAN, which is r²SCAN with a share of 1/ε∞ = 0.184 of unscreened exact exchange; the middle-range hybrid HISS; or plain r²SCAN, whose gap is too narrow. The cell has 156 sites, on r²SCAN's lattice, with one mean-value k-point and smooth cutoffs centred on 480 eV (HSE06 and HISS) and 510 eV (DD-r²SCAN and r²SCAN). Each charge's start came from a search of many sites, shapes and spins in r²SCAN and HSE06, on an earlier build. HSE06 relaxed those starts. To find two states that a downhill path joins, one charge's structure is then given the other charge and relaxed. Each method relaxed both states at those spins, and followed each along the line through the minima, with closed shells kept unpolarised. Lower electronic states were searched for at both minima's structures, and not at the other points. The points take a looser SCF tolerance than the default, which moved a test's energy by under 0.2 meV. Where the carrier leaves its orbital on the defect, the difference of the two curves is extended as a straight line. Levels have Kumagai and Oba's correction (Phys. Rev. B 89, 195205), and count from that method's own band edges. The ions beyond the cell are added, as a second vibration that a point charge displaces, to the relaxation energies, Huang–Rhys factors, light, barriers and cross-sections. Cross-sections follow Alkauskas, Yan and Van de Walle (Phys. Rev. B 90, 075202), on each method's anharmonic curves. All take HSE06's electron–phonon coupling with the bands within 26 meV of the edge, uncorrected for the cell's charge, and a point charge's Sommerfeld factor at HSE06's harmonic mean mass. That analysis is by our own code. There is no spin–orbit coupling, dispersion term, vibrational entropy or narrowing of the gap by vibrations.", "lab_check": {"result": "This kind missed most of the marks that were set before it was compared with measurements. Only its levels passed. The figures are HSE06's, mostly for Si, Ge and GaN, and no gate oxide or silicon nitride was checked.", "levels": "Passed in HSE06 and DD-r²SCAN, and missed in the other two. 55 of 57 were found, and missed by 0.13 eV on average (10% of the gap), and by up to 0.67. DD-r²SCAN's missed by 0.13, HISS's by 0.18 and r²SCAN's by 0.28. Differences within a host missed by 0.14 eV, which is 90% of their mean size, though those over 0.2 eV had the right sign in 93% of pairs. The only three in oxides (Ga₂O₃ and ZnO) were all about 0.4 eV too shallow (34 to 71% of their depth). HSE06's gaps of GaN and AlN are 8% too narrow, and the other hybrids' 5 to 16% too wide. Oxides' gaps may be further off.", "relaxation_energies": "Missed. 20 were too large by 0.17 eV on average (53% of the measured mean), as an offset and not a factor, and the other hybrids' were larger still. In GaN about 0.07 eV of that comes from how the measured ones are defined. Changes within a host were good to 28%, and those over 0.1 eV had the right sign in 96% of pairs. Ten phonon energies were 37% too low, largely as they leave out the ions beyond the cell.", "light": "Missed. All 16 energies were too low, by 0.45 eV on average (17%; DD-r²SCAN's missed by 12% and HISS's by 11%) and by up to 1.3 in ZnO, though changes over 0.2 eV within a host all had the right sign. Ten widths in GaN were within 11% on average, but their order was unreliable.", "cross_sections": "Missed badly. 30 of 44 got a value. The 16 that release under three times their relaxation energy were off by a median factor of 10, and by up to 10⁵. The other 14 were off by a median factor of about 6,000, and by up to 10¹⁰ or more, nearly all too low, as were all 7 at attractive centres.", "barriers": "Missed. The cross-sections' own had a value for only 11, which missed by 0.02 eV on average, or as much as their size. Of the 16 classical barriers on the curves, 8 were under 0.1 eV, and the rest were 0.12 to 2.3 eV. So a high barrier or a small cross-section here doesn't show that the real capture is slow."}, "known_error": "A random sample, of 69 levels of 25 defects, was repeated in HSE06 in a cell about twice as large, at one k-point. In gaps over 2 eV the levels moved by 0.3% of the gap on average, the relaxation energies by 1.5% of their mean and the barriers by 5% of theirs. In narrower gaps those were 1.3%, 7% and 27%, the last mostly in a few cases. Cross-sections typically moved under twofold, but at worst by over 10⁵ (in Ge). By the later, fuller set of those repeats, about one in nine distances between the minima, and one in seven Huang–Rhys factors, moved by 10% or more. Searching 26 crossings in all coordinates changed their barriers by about 20% of their mean, and lowered 5 by over 0.1 eV. In a small cell, VASP's HSE06 repeated 172 sums of the two relaxation energies to 0.3% of their mean in the wider gaps, and to 0.5% in the narrower. In one more it ended in another electronic state, and was 55% higher. A barrier that rests on an extended curve is rough. Searching 61 defects again, with three times the random moves, found a lower state at 7 of their 183 stable charges (4%).", "definitions": "Q is the mass-weighted distance along the straight line from the higher charge's minimum (x = 0) to the lower's (x = 1). A charge's relaxation energy is its energy at the other's structure above its own minimum. Its phonon energy is from the cell's curvature along Q about that minimum, and its Huang–Rhys factor counts the phonons in its relaxation. A barrier on the curves is the least classical energy at which the two states meet, with the carrier at its band's edge. Tunnelling or a crossing off the line can make a real activation energy far lower, and a repulsive centre's field adds to it. Marcus's is (released − λ)²/4λ, for the mean relaxation energy λ, where the two are within twofold. A capture is inverted if it releases more than the final charge's relaxation energy. Light's energies are vertical ones, between the level and that band's edge. They're given where they lie in the gap and both charges keep the carrier on the defect, and don't show that it glows. A width is at half height, for a Gaussian. It takes one vibration along the line for all those in the cell, and so is narrower than they would give wherever soft and stiff ones both take part. A cross-section is for direct capture by many phonons alone, into one final structure, and is the coefficient over √(3kT/m), with the density-of-states mass. It leaves out capture through excited or hydrogen-like states, other vibrations, Auger capture and light, so a real one can be far larger. The carrier is taken to be in its band, though many oxides trap holes by themselves. A host's atom between the sites, with an empty site beside it, has sometimes just swung aside by about 1 Å, with its bonds whole. A small v is a vacancy.", "notes_with_values_in_HSE06_unless_they_name_another_method": ["Some of these results are doubtful; see the notes after them."], "band_gap_eV": {"HSE06": 3.21, "DD-r²SCAN": 3.69, "HISS": 4.06, "r²SCAN": 2.36}, "level_above_valence_band_eV": {"HSE06": 2.32, "DD-r²SCAN": 2.49, "HISS": 2.48, "r²SCAN": 2.06}, "distance_between_the_minima_u½Å": {"HSE06": 1.46, "DD-r²SCAN": 1.39, "HISS": 1.37, "r²SCAN": 1.39}, "longest_move_of_an_atom_Å": {"HSE06": 0.12, "DD-r²SCAN": 0.11, "HISS": 0.11, "r²SCAN": 0.11}, "part_of_each_relaxation_energy_from_ions_beyond_the_cell_eV": 0.14, "states": [{"charge": 0, "net_spin_μB": 4, "structure_in_HSE06": "One Mn lies 0.50 Å from a 4-fold site of Ga, with 3 N at 1.99 Å and 1 P at 2.24 Å. One P lies on a 4-fold site of N, with 1 Mn at 2.24 Å and 3 Ga at 2.24 Å. Those two atoms are 2.24 Å apart.", "relaxation_energy_eV": {"HSE06": 0.5, "DD-r²SCAN": 0.5, "HISS": 0.52, "r²SCAN": 0.46}, "phonon_energy_meV": {"HSE06": 38, "DD-r²SCAN": 40, "HISS": 42, "r²SCAN": 37}, "Huang_Rhys_factor": {"HSE06": 11.0, "DD-r²SCAN": 10.0, "HISS": 11.0, "r²SCAN": 10.0}}, {"charge": -1, "net_spin_μB": 5, "structure_in_HSE06": "One Mn lies 0.44 Å from a 4-fold site of Ga, with 3 N at 2.05 Å and 1 P at 2.30 Å. One P lies on a 4-fold site of N, with 3 Ga at 2.20 Å and 1 Mn at 2.30 Å. Those two atoms are 2.30 Å apart.", "relaxation_energy_eV": {"HSE06": 0.52, "DD-r²SCAN": 0.52, "HISS": 0.55, "r²SCAN": 0.47}, "phonon_energy_meV": {"HSE06": 38, "DD-r²SCAN": 40, "HISS": 42, "r²SCAN": 37}, "Huang_Rhys_factor": {"HSE06": 11.0, "DD-r²SCAN": 11.0, "HISS": 11.0, "r²SCAN": 10.0}}], "electron_capture": {"reaction": "Mn_Ga–P_N(0) + e⁻ → Mn_Ga–P_N(-1)", "centre": "neutral", "energy_released_eV": {"HSE06": 0.89, "DD-r²SCAN": 1.2, "HISS": 1.57, "r²SCAN": 0.3}, "barrier_on_the_curves_eV": {"HSE06": 0.07, "r²SCAN": 0.01}, "Marcus's_barrier_eV": {"HSE06": 0.07, "DD-r²SCAN": 0.23, "HISS": 0.5, "r²SCAN": 0.01}, "emitted_light_eV": {"HSE06": 0.37, "DD-r²SCAN": 0.68, "HISS": 1.02}, "its_width_at_0_K_eV": {"DD-r²SCAN": 0.4, "HISS": 0.41}, "absorbed_light_that_frees_the_carrier_eV": {"HSE06": 1.39, "DD-r²SCAN": 1.69, "HISS": 2.1, "r²SCAN": 0.76}, "direct_multiphonon_cross_section_at_300_K_cm²": {"HSE06": 1.1e-16, "DD-r²SCAN": 5.1e-18, "HISS": 6.2e-20, "r²SCAN": 2.2e-16}, "its_range_among_the_hybrids_in_decades": 3.2, "in_HSE06": {"coupling_eV_per_u½Å": 0.012, "coupling_taken_at": "Mn_Ga–P_N(-1)", "Sommerfeld_factor_at_300_K": 1.0, "coefficient_at_300_K_cm³_per_s": 2.9e-09, "cross_section_cm²": {"150 K": 1.1e-16, "450 K": 1.2e-16}, "its_activation_energy_near_300_K_eV": 0.0}}, "hole_capture": {"reaction": "Mn_Ga–P_N(-1) + h⁺ → Mn_Ga–P_N(0)", "centre": "attractive", "energy_released_eV": {"HSE06": 2.32, "DD-r²SCAN": 2.49, "HISS": 2.48, "r²SCAN": 2.06}, "Marcus's_barrier_eV": {"HSE06": 1.63, "DD-r²SCAN": 1.95, "HISS": 1.77, "r²SCAN": 1.38}, "emitted_light_eV": {"HSE06": 1.83, "DD-r²SCAN": 2.0, "HISS": 1.96, "r²SCAN": 1.6}, "its_width_at_0_K_eV": {"HSE06": 0.38, "DD-r²SCAN": 0.38, "HISS": 0.39, "r²SCAN": 0.37}, "absorbed_light_that_frees_the_carrier_eV": {"HSE06": 2.84, "DD-r²SCAN": 3.01, "HISS": 3.03}, "doubts_on_the_cross_section": "In HSE06 the capture releases over three times its relaxation energy, where one vibration gives far too little, and other routes usually take over. The coupling along the line is very weak, as it is where symmetry forbids it, so other vibrations, or a band just past the edge, may carry the capture. An attractive centre often captures much faster through its hydrogen-like states.", "direct_multiphonon_cross_section_at_300_K_cm²": {"HSE06": "under 1e-24", "DD-r²SCAN": "under 1e-24", "HISS": "under 1e-24", "r²SCAN": "under 1e-24"}, "in_HSE06": {"coupling_eV_per_u½Å": 0.0012, "coupling_taken_at": "Mn_Ga–P_N(0)", "Sommerfeld_factor_at_300_K": 12.0}}, "agreement_between_methods": {"the_level_lies": {"in the gap's upper half": "HSE06, DD-r²SCAN, HISS and r²SCAN"}, "the_lower_barrier_on_the_curves_is": {"the electron's": "HSE06, DD-r²SCAN, HISS and r²SCAN"}, "the_electron's_capture_is": {"inverted": "HSE06, DD-r²SCAN and HISS", "not inverted": "r²SCAN"}, "the_hole's_capture_is": {"inverted": "HSE06, DD-r²SCAN, HISS and r²SCAN"}, "range_of_λ_among_the_hybrids_as_percent_of_its_mean": 6}, "atoms_in_HSE06": {"orbital_that_takes_the_carrier": "By Löwdin's projections at x = 0.5 and one k-point, which can make like atoms differ, it has 34% on P1 (mostly p), 31% on Mn1 (mostly d), 5% on N1 (mostly p), 5% on N2 (mostly p) and 5% on N3 (mostly p), and 3% on the half of the atoms that is furthest from the defect.", "bonds_and_near_distances_that_change_most_Å_from_0_to_-1": ["N1–Mn1 1.987 → 2.049", "N2–Mn1 1.988 → 2.050", "N3–Mn1 1.988 → 2.049", "Mn1–P1 2.239 → 2.295", "N4–Ga4 2.005 → 1.955", "Ga2–P1 2.241 → 2.196"], "columns": "atom | place at x = 0, in Å from the defect's middle | move to x = 1, in Å | moments at x = 0 and 1, in μB | Bader charges likewise", "nearest_atoms": ["Mn1 | 0.00 0.00 -1.12 | 0.00 0.00 0.06 | 3.74 4.29 | 1.36 1.24", "P1 | 0.00 0.00 1.12 | 0.00 0.00 0.12 | -0.11 0.10 | -0.97 -1.18", "N1 | -1.71 -0.98 -1.32 | -0.04 -0.02 -0.05 | 0.05 0.07 | -1.68 -1.72", "N2 | 1.72 -0.99 -1.31 | 0.04 -0.02 -0.05 | 0.05 0.07 | -1.68 -1.72", "N3 | 0.00 1.98 -1.31 | 0.00 0.05 -0.05 | 0.05 0.07 | -1.68 -1.72", "Ga1 | -1.78 -1.02 2.01 | 0.01 0.01 0.04 | 0.00 0.02 | 1.52 1.49", "Ga2 | 0.00 2.06 2.01 | 0.00 -0.01 0.04 | 0.00 0.02 | 1.52 1.50", "Ga3 | 1.78 -1.02 2.01 | -0.01 0.01 0.04 | 0.00 0.02 | 1.52 1.49", "N4 | 0.01 0.00 -3.77 | 0.00 0.00 -0.08 | 0.01 0.03 | -1.71 -1.70", "Ga4 | 0.00 0.00 -5.78 | 0.00 0.00 -0.03 | 0.00 0.01 | 1.68 1.68"]}, "curves_in_HSE06": {"columns": "x | Q in u½Å | the cell's energy in eV above its own minimum, of Mn_Ga–P_N(0) | of Mn_Ga–P_N(-1). Brackets mark a point that the curve leaves out, as one charge's electrons are changing their state there or before it, and a dash one that wasn't obtained.", "points": ["-2.62 | -3.82 | 2.603 | –", "-1.93 | -2.81 | 1.403 | (3.091)", "-1.27 | -1.85 | 0.604 | 1.922", "-0.62 | -0.91 | 0.143 | 0.982", "0.00 | 0.00 | 0.000 | 0.373", "0.25 | 0.36 | 0.023 | 0.209", "0.50 | 0.73 | 0.090 | 0.093", "0.75 | 1.09 | 0.201 | 0.023", "1.00 | 1.46 | 0.356 | 0.000", "1.61 | 2.35 | 0.912 | 0.139", "2.28 | 3.32 | 1.784 | 0.596", "2.97 | 4.32 | 2.958 | 1.395", "3.70 | 5.39 | 4.478 | 2.592"]}, "host_crystal": {"primitive_cell_Å": ["3.1839 0.0000 0.0000", "-1.5920 2.7574 0.0000", "0.0000 0.0000 5.1846"], "supercell_matrix": [[3, -1, 1], [-2, -3, 2], [1, -2, -2]], "nearest_image_Å": 12.6, "means_over_directions_in_r²SCAN": {"optical_permittivity": 5.43, "static_permittivity": 9.95, "mean_longitudinal_optical_phonon_meV": 91}, "masses_of_one_band_and_valley_in_HSE06": {"electron": {"density_of_states": 0.2, "harmonic_mean": 0.2}, "hole": {"density_of_states": 1.4, "harmonic_mean": 0.51}}}, "notes_on_the_results": {"notes_with_values_in_HSE06_unless_they_name_another_method": ["In the search for starts this pair at -1 lay above its separated parts at every Fermi level, so there it isn't bound, and would last only while they can't move."]}, "run_times": ["HSE06 relaxation and search for lower electronic states in our DFT code, 3 runs (156 atoms): 29 to 34 s each on one H100.", "HSE06 in our DFT code: both charges' relaxations, the points of both curves, and the searches for lower electronic states (156 atoms): 220 s on one H100.", "HSE06 relaxation of the perfect supercell, and band edges in the primitive cell, in our DFT code (156 atoms): 19 s on one H200.", "HSE06 electron–phonon couplings with the band edges in our DFT code (156 atoms): 150 s on one H100.", "DD-r²SCAN in our DFT code: both charges' relaxations, the points of both curves, and the searches for lower electronic states (156 atoms): 292 s on one H100.", "DD-r²SCAN relaxation of the perfect supercell, and band edges in the primitive cell, in our DFT code (156 atoms): 17 s on one H200.", "HISS in our DFT code: both charges' relaxations, the points of both curves, and the searches for lower electronic states (156 atoms): 291 s on one H100.", "HISS relaxation of the perfect supercell, and band edges in the primitive cell, in our DFT code (156 atoms): 28 s on one H200.", "r²SCAN in our DFT code: both charges' relaxations, the points of both curves, and the searches for lower electronic states (156 atoms): 1,143 s on 32 vCPUs (AMD EPYC 9755).", "r²SCAN relaxation of the perfect supercell, and band edges in the primitive cell, in our DFT code (156 atoms): 12 s on one H200."]}